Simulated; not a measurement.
{"formula": "C26H18Cl6FeN10S2", "space_group": "P-1", "property": "spin–orbit splittings at the band edges", "method": {"name": "r²SCAN with spin–orbit coupling", "program": "dft", "known_error": "In our tests on 11 semiconductors with no atom heavier than tellurium, r²SCAN's split-off energies were typically 5% under the measured ones (in Carrier and Wei, arXiv:cond-mat/0403409), while its gaps are usually too narrow, and its spin splittings have had only one test against measurement (Sakano et al., arXiv:1205.3005)."}, "notes": ["The bands, and so the gap, were made self-consistent with spin–orbit coupling, with no atom moved.", "The crystal has an inversion, which with time reversal keeps every level twofold, so no band's spins are split.", "Coordinates of k are in the reciprocal axes of the conventional cell."], "caution": "The crystal's structure or ground state is in some doubt; see the notes after the results.", "values": {"r²SCAN_gap_without_the_coupling_eV": 1.39, "r²SCAN_gap_with_the_coupling_eV": 1.39, "valence_top_at": "near k = (0.5, 0, 0.17)", "conduction_bottom_at": "zone-boundary point k = (0.5, 0, 0.5)", "valence_spin_splitting_meV": 0, "valence_spin_splitting_coefficient_α_eV_Å": 0, "conduction_spin_splitting_meV": 0, "conduction_spin_splitting_coefficient_α_eV_Å": 0}, "structure": {"cell": {"a": 8.327, "b": 8.174, "c": 11.272, "alpha": 87.06, "beta": 83.21, "gamma": 75.42}, "sites": [["Fe", "1a", 0, 0, 0], ["C", "2i", 0.0945, 0.2549, 0.8112], ["C", "2i", 0.0857, 0.1555, 0.213], ["C", "2i", 0.1881, 0.1705, 0.2983], ["C", "2i", 0.2483, 0.4511, 0.0851], ["C", "2i", 0.2927, 0.7629, 0.5514], ["C", "2i", 0.3089, 0.5143, 0.1805], ["C", "2i", 0.2957, 0.9511, 0.1152], ["C", "2i", 0.3521, 0.3315, 0.0117], ["C", "2i", 0.3369, 0.8427, 0.0145], ["C", "2i", 0.3495, 0.0691, 0.2917], ["C", "2i", 0.4047, 0.9579, 0.1984], ["C", "2i", 0.4709, 0.4552, 0.2029], ["C", "2i", 0.481, 0.7284, 0.9655], ["N", "2i", 0.0609, 0.1673, 0.8913], ["N", "2i", 0.1361, 0.0475, 0.123], ["N", "2i", 0.2131, 0.8425, 0.947], ["N", "2i", 0.2653, 0.7365, 0.8587], ["N", "2i", 0.4281, 0.6662, 0.8696], ["H", "2i", -0.0403, 0.2334, 0.2156], ["H", "2i", 0.1186, 0.4989, 0.0702], ["H", "2i", 0.1401, 0.2613, 0.3685], ["H", "2i", 0.2271, 0.6101, 0.2373], ["H", "2i", 0.292, 0.6838, 0.6318], ["H", "2i", 0.3067, 0.283, 0.9383], ["H", "2i", 0.4313, 0.0757, 0.3581], ["H", "2i", 0.47, 0.1234, 0.809], ["H", "2i", 0.528, 0.4997, 0.2721], ["S", "2i", 0.1381, 0.3805, 0.7022], ["Cl", "2i", 0.1512, 0.7141, 0.4614], ["Cl", "2i", 0.2306, 0.9761, 0.5951], ["Cl", "2i", 0.4991, 0.7169, 0.4759]], "relaxed_in": "r²SCAN+rVV10", "starting_structure": "a measured one from the Crystallography Open Database"}, "ground_state": {"method": "r²SCAN+rVV10", "program": "dft", "energy_above_hull_meV_per_atom": 353, "magnetic_order": "none"}, "notes_on_the_results": {"notes": ["Without the coupling, neither edge is a threefold level that lies clear of the other bands, so no split-off energy is given.", "The remaining notes are on the crystal's structure and ground state.", "The crystal's relaxation moved far from the starting structure.", "Its volume ends 10% smaller than in the measured structure from which it began. The calculation leaves out thermal and zero-point expansion.", "An atom of Fe has a shortest bond of 1.91 Å, against 2.11 in the starting structure. So it may have ended in a lower spin state than the real crystal's, and then the structure, moments and gap aren't the real one's.", "In our tests on crystals of molecules, so narrow a gap in r²SCAN+rVV10 was typically 40 to 50% narrower than HSE06's."]}, "run_times": {"this_property": ["r²SCAN single point, 2 runs (63 atoms): 5 s (12 k-points) and 49 s (60 k-points) on 16 vCPUs.", "r²SCAN single point with band energies, 2 runs (63 atoms, 12 k-points): 47 s (bands at 31 k-points) and 74 s (bands at 95 k-points) on 16 vCPUs (Intel Xeon).", "r²SCAN+SOC single point with band energies (63 atoms, 12 k-points, with a search for the band edges over many further k-points): 56 s on 16 vCPUs (Intel Xeon).", "Together these used 62 vCPU-minutes."]}}